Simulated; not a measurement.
{"formula": "Y2BiSbO8", "space_group": "Cmmm", "property": "effective masses", "method": {"name": "r²SCAN without spin–orbit coupling or phonons, as the bare bands' conductivity masses, averaged over each edge's carriers at 300 K", "program": "The DFT code and BoltzTraP2 26.3.1"}, "notes": ["A carrier's mass is the harmonic mean over directions.", "The distance to the next band is the least at one k-point, among the states within 0.1 eV of the edge.", "Spin–orbit coupling on its heavy atoms can change the masses markedly."], "caution": "Some of these results are doubtful; see the notes after them.", "values": {"electron_mass_mₑ": 0.35, "electron_masses_by_direction_mₑ": {"along a": 0.29, "along c": 0.31, "along b": 0.52}, "electron_density_of_states_mass_mₑ": 0.35, "effective_density_of_conduction_states_at_300_K_per_cm3": 5.2e+18, "conduction_bottom_at": "Γ", "distance_to_the_next_conduction_band_eV": 3.88, "hole_mass_mₑ": 2.3, "hole_masses_by_direction_mₑ": {"along a": 2.1, "along b": 2.3, "along c": 2.5}, "hole_density_of_states_mass_mₑ": 2.2, "effective_density_of_valence_states_at_300_K_per_cm3": 8e+19, "valence_top_at": "Γ", "distance_to_the_next_valence_band_eV": 0.25}, "structure": {"cell": {"a": 6.912, "b": 7.223, "c": 6.652}, "sites": [["Y", "4k", 0, 0, 0.2558], ["Bi", "2b", 0.5, 0, 0], ["Sb", "2c", 0.5, 0, 0.5], ["O", "4g", 0.206, 0, 0], ["O", "4h", 0.2182, 0, 0.5], ["O", "8n", 0, 0.3181, 0.2629]], "relaxed_in": "r²SCAN", "starting_structure": "a calculated one from the Alexandria database"}, "ground_state": {"method": "r²SCAN", "program": "dft", "energy_above_hull_meV_per_atom": 83, "magnetic_order": "none"}, "notes_on_the_results": {"notes": ["The gap of these bands, 0.92 eV, is well under HSE06's with spin–orbit coupling, 1.98, so a light band's mass is probably too light.", "The remaining notes are on the crystal's structure and ground state.", "At its size, the gap in r²SCAN is typically 20 to 40% too narrow, by our tests, and can be under half the real one."], "on_the_method": {"known_error": "These bands' gap is far from HSE06's, which our tests don't cover, and a light band's mass can then be off by a factor of two or more."}}, "run_times": {"this_property": ["r²SCAN single point with band energies, 3 runs (12 atoms, 150 k-points): from 16 s (bands at 78 k-points) to 17 s (bands at 81 k-points) on 4 vCPUs (AMD EPYC), summing to 50 s.", "r²SCAN single point with band energies, 3 runs (12 atoms, 150 k-points): from 9 s (bands at 190 k-points) to 10 s (bands at 320 k-points) on 16 vCPUs (AMD EPYC), summing to 29 s.", "BoltzTraP2, band interpolation and Boltzmann transport (12 atoms, 3 bands, 388 irreducible k-points): 17 s on 4 vCPUs (AMD EPYC).", "Together these used 12 vCPU-minutes."]}}